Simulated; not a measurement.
{"formula": "LiTiCoSn", "space_group": "F-43m", "property": "spin–orbit splittings at the band edges", "method": {"name": "r²SCAN with spin–orbit coupling", "program": "dft", "known_error": "In our tests on 11 semiconductors with no atom heavier than tellurium, r²SCAN's split-off energies were typically 5% under the measured ones (in Carrier and Wei, arXiv:cond-mat/0403409), while its gaps are usually too narrow, and its spin splittings have had only one test against measurement (Sakano et al., arXiv:1205.3005)."}, "notes": ["The bands, and so the gap, were made self-consistent with spin–orbit coupling, with no atom moved.", "Coordinates of k are in the reciprocal axes of the conventional cell.", "The remaining notes are on the crystal's structure and ground state.", "r²SCAN puts the magnetic metals Cr, Fe and Co too low in energy beside many of their compounds, so one that has been made can seem unstable, most of all where that element is among its competing phases.", "In an intermetallic compound, boride, carbide or silicide of a transition metal, the gap in r²SCAN can be too wide as well as too narrow."], "values": {"r²SCAN_gap_without_the_coupling_eV": 1.15, "r²SCAN_gap_with_the_coupling_eV": 1.14, "valence_top_at": "L", "conduction_bottom_at": "near k = (0.97, 0.03, 0.03)", "valence_spin_splitting_meV": 0, "valence_spin_splitting_coefficient_α_eV_Å": "under 0.05", "conduction_spin_splitting_meV": 5, "conduction_spin_splitting_coefficient_α_eV_Å": 0.07}, "structure": {"cell": {"a": 6.065}, "sites": [["Li", "4a", 0, 0, 0], ["Ti", "4c", 0.25, 0.25, 0.25], ["Co", "4b", 0.5, 0.5, 0.5], ["Sn", "4d", 0.75, 0.75, 0.75]], "relaxed_in": "r²SCAN", "starting_structure": "a calculated one from the Open Quantum Materials Database"}, "ground_state": {"method": "r²SCAN", "program": "dft", "energy_above_hull_meV_per_atom": 25, "magnetic_order": "none"}, "notes_on_the_results": {"notes": ["Without the coupling, neither edge is a threefold level that lies clear of the other bands, so no split-off energy is given.", "Spins at the valence edge: the band's two branches lie within 1 meV of each other. Near L they have no splitting that is linear in k, or one with a coefficient under 0.05 eV Å. The fit gives about 0.026, which is too small to be resolved here.", "Spins at the conduction edge: the band's two branches lie 5.4 meV apart. The edge lies 0.050 Å⁻¹ from X, where time reversal makes them meet, and under 1 meV lower than the band there. Near X they part by 2αk, with a linear coefficient α of 0.07 eV Å across [1 0 0] and next to nothing along it. The spins turn the opposite way to k as k goes round the point, in Dresselhaus's pattern. Their component along any one axis makes up at most 50% of their squared length, with each direction of k weighted by its splitting squared. The points that are equivalent to it, or nearly, have other axes, and over them all the share is 33%. Rashba's pattern makes up 0% of the spins' squared length, with the same weights."]}, "run_times": {"this_property": ["r²SCAN+SOC single point with band energies (4 atoms, 6×6×6 k-mesh, with a search for the band edges over many further k-points): 18 s on 4 vCPUs (Intel Xeon)."]}}